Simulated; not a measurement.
{"formula": "BaPtBr5", "space_group": "C2/c", "property": "electric field gradients and quadrupole couplings", "method": {"name": "r²SCAN+rVV10", "program": "dft", "known_error": "These runs use's own PAW data, which differ from the ground state's."}, "notes": ["The gradients are for atoms at rest. Vzz is the tensor's principal value of largest size. A coupling is the size of eQVzz/h, for the isotope's tabulated quadrupole moment Q (Stone, IAEA, INDC(NDS)-0833, 2021). A site's number counts its element's sites in the structure's order.", "Spin–orbit coupling is left out, which can move the gradients at and beside Pt. In our tests it moved some heavy elements' by next to nothing, and Bi's in Bi₂Se₃ by over half."], "caution": "Some of these results are doubtful; see the notes after them.", "values": {"sites": {"Ba": {"Vzz_1e21_V_per_m2": -5.43, "asymmetry": 0.86, "isotope": "137Ba", "quadrupole_coupling_size_MHz": 31.0, "highest_NQR_line_MHz": 17.3}, "Pt": {"Vzz_1e21_V_per_m2": null}, "Br1": {"Vzz_1e21_V_per_m2": 52.9, "asymmetry": 0.33, "Vzz_axis": "along c (towards a neighbouring Pt)", "isotope": "79Br", "quadrupole_coupling_size_MHz": 395, "highest_NQR_line_MHz": 201}, "Br2": {"Vzz_1e21_V_per_m2": 44.3, "asymmetry": 0.22, "Vzz_axis": "towards a neighbouring Pt", "isotope": "79Br", "quadrupole_coupling_size_MHz": 330, "highest_NQR_line_MHz": 166}, "Br3": {"Vzz_1e21_V_per_m2": 47.6, "asymmetry": 0.28, "Vzz_axis": "towards a neighbouring Pt", "isotope": "79Br", "quadrupole_coupling_size_MHz": 355, "highest_NQR_line_MHz": 180}}}, "structure": {"cell": {"a": 11.744, "b": 6.857, "c": 11.062, "beta": 113.7}, "sites": [["Ba", "4e", 0, 0.4821, 0.25], ["Pt", "4a", 0, 0, 0], ["Br", "4e", 0, 0.9722, 0.25], ["Br", "8f", 0.1234, 0.3017, 0.5479], ["Br", "8f", 0.1882, 0.1966, 0.1156]], "relaxed_in": "r²SCAN+rVV10", "starting_structure": "a calculated one from the Alexandria database"}, "ground_state": {"method": "r²SCAN+rVV10", "program": "dft", "energy_above_hull_meV_per_atom": 47, "magnetic_order": "none"}, "notes_on_the_results": {"notes": ["In 10²¹ V/m², Vzz comes out as +5.01 (asymmetry 0.53) at Pt. That isn't given as a value, since it's what is left of large parts that cancel, on which our codes have disagreed.", "By Löwdin's projections in the DFT code, Br1's p orbital along the axis of Vzz holds 1.51 electrons, and the two across it 1.89 each on average; Br2's p orbital along the axis of Vzz holds 1.53 electrons, and the two across it 1.88 each on average; Br3's p orbital along the axis of Vzz holds 1.52 electrons, and the two across it 1.91 each on average. These counts move charge from anions to cations, so they compare only between sites with like neighbours, and to about 0.03 electron. In our tests such counts followed large changes of a gradient, but not always those of about 10%.", "At Ba, a coarser mesh of k-points may change the gradient by up to a quarter, or by 0.04 × 10²¹ V/m² where it is small.", "Where the asymmetry is near 1, Vzz's sign and axis say little.", "The remaining notes are on the crystal's structure and ground state.", "The crystal's relaxation moved far from the starting structure.", "The crystal's strongest bonds, judged by their lengths, formed layers before its relaxation, and now form a three-dimensional network.", "The ground state's bands, in r²SCAN+rVV10, touch or overlap only slightly, and that functional can close a real gap."]}, "run_times": {"this_property": ["r²SCAN+rVV10 single point with electric field gradients (14 atoms, 500 k-points): 43 s on 4 vCPUs (AMD EPYC).", "r²SCAN+rVV10 single point with electric field gradients on a coarser k-mesh as a check (14 atoms, 240 k-points): 32 s on 4 vCPUs (Intel Xeon).", "r²SCAN+rVV10 single point (14 atoms, 240 k-points): 27 s on 16 vCPUs (Intel Xeon).", "Together these used 12 vCPU-minutes."]}}